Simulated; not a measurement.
{"formula": "K2Cr(CO3)(PO4)", "space_group": "P2_1/m", "property": "band gap", "method": {"name": "HSE06, without phonons or spin–orbit coupling", "program": "dft", "known_error": "In our tests on 44 magnetic insulators of 3d metals, HSE06 missed the measured gap, mostly an edge of absorption, by 0.7 eV on average, and was usually too wide."}, "notes": ["Excitations within a partly filled d shell can absorb light far below this gap.", "Coordinates of k are in the reciprocal axes of the conventional cell.", "The remaining notes are on the crystal's structure and ground state.", "r²SCAN+U can choose the wrong magnetic order, or give one to a crystal that really has none."], "values": {"band_gap_eV": 4.73, "gap_type": "direct", "valence_top_at": "zone-boundary point k = (0, 0, 0.5)", "conduction_bottom_at": "zone-boundary point k = (0, 0, 0.5)", "least_direct_gap_eV": 4.73, "sizes_of_the_largest_moments_within_atomic_spheres_μB": {"Cr": 2.49}}, "structure": {"cell": {"a": 5.49, "b": 6.593, "c": 9.627, "beta": 91.24}, "sites": [["K", "4f", 0.2506, 0.0275, 0.2572], ["Cr", "2e", 0.2226, 0.25, 0.8576], ["C", "2e", 0.2635, 0.25, 0.6076], ["P", "2e", 0.7241, 0.25, 0.0667], ["O", "2e", 0.0552, 0.25, 0.6708], ["O", "2e", 0.288, 0.25, 0.4808], ["O", "2e", 0.4461, 0.25, 0.6984], ["O", "2e", 0.451, 0.25, 0.0213], ["O", "2e", 0.8886, 0.25, 0.9392], ["O", "4f", 0.2247, 0.5596, 0.8439]], "relaxed_in": "r²SCAN+U (U = 1 eV on Cr)", "starting_structure": "a calculated one from the Materials Project"}, "ground_state": {"method": "r²SCAN+U", "program": "dft", "energy_above_hull_meV_per_atom": 22, "band_gap_eV": 3.17, "magnetic_order": "antiferromagnetic"}, "notes_on_the_results": {"notes": ["The conduction bands are as low at Γ, to within 0.01 eV."]}, "run_times": {"this_property": ["HSE06 single point with band energies (24 atoms, 18 k-points, bands at 6 k-points, spin-polarised): 76 s on 16 vCPUs (Intel Xeon)."]}}